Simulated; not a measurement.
{"formula": "ZrCr2", "space_group": "I4_1/amd", "property": "relaxed structure and ground state", "method": {"name": "SCAN", "program": "VASP 6.6.1", "in_general": "The crystal is relaxed with density functional theory in VASP, a plane-wave PAW code, using SCAN, a meta-GGA functional, with spin. DFT starts from a learned potential's guess (PET-MAD or PET-OMat) where that lies near the starting structure, and from the starting structure too where the guess goes far. A few collinear magnetic orders are tried wherever a moment survives, and the relaxation keeps the starting symmetry unless such an order lowers it. All this is at 0 K, for perfectly ordered crystals, without zero-point energy, spin–orbit coupling, a Hubbard U or long-range dispersion forces. VASP gives the energies, forces and stresses, and our own optimiser moves the atoms and the cell, with the stress corrected for the finite cutoff."}, "caution": "Some of these results are doubtful; see the notes after them.", "structure": {"origin_choice": 2, "cell": {"a": 5.347, "c": 6.889}, "sites": [["Zr", "4a", 0, 0.75, 0.125], ["Cr", "8d", 0, 0, 0.5]], "relaxed_in": "SCAN", "starting_structure": "a measured one from the Crystallography Open Database", "before_relaxation": {"space_group": "Fd-3m", "origin_choice": 2, "cell": {"a": 7.215}, "sites": [["Zr", "8a", 0.125, 0.125, 0.125], ["Cr", "16d", 0.5, 0.5, 0.5]]}}, "values": {"volume_Å3_per_atom": 16.41, "density_g_per_cm3": 6.58, "formation_energy_eV_per_atom": 0.124, "band_gap_eV": 0.0, "magnetic_order": "antiferromagnetic", "net_spin_moment_μB_per_formula_unit": 0.0, "largest_atomic_spin_moment_μB": 2.57}, "measured": ["Measured at an unlisted temperature, in space group Fd-3m: a = 7.215 Å (Doklady Akademii Nauk SSSR 161, 1378, 1965; COD 1524738). The relaxed volume is 4.9% larger. The relaxed crystal is less symmetric than the measured one: its cell's shape differs by strains of up to 6.2%."], "notes_on_the_results": {"notes": ["Relaxed ZrCr₂: space group I4_1/amd, 6 atoms in the primitive cell, 16.41 Å³ per atom, 6.58 g/cm³", "The crystal began in space group Fd-3m with 6 atoms in the primitive cell, and lost some of that symmetry.", "Neighbours: Zr has 12 Cr (4 at 2.91 and 8 at 3.11 Å) and 4 Zr at 3.18 Å. Cr has 6 Cr (4 at 2.56 and 2 at 2.67 Å) and 6 Zr (2 at 2.91 and 4 at 3.11 Å) [icosahedron].", "Formation energy: 0.124 eV per atom, from ω-Zr (space group P6/mmm; SCAN puts this form 15 meV per atom lower than hcp Zr) and antiferromagnetic bcc Cr (space group Im-3m).", "Magnetism: antiferromagnetic, with no net moment. Spins are opposed in all of the Cr–Cr pairs at 2.56 Å and in none at 2.67 Å. The spins form alternating (001) layers, 1.7 Å apart. In the usual cubic axes of the undistorted crystal, they are (100) layers. The moments within atomic spheres, whose radii are about 0.4 of each atom's shortest bond and so grow with it, are Cr ±2.57 μB.", "This is the lowest state found from 18 collinear starts. On one structure from earlier in the search, far from the final one, rougher runs with fewer k-points give the states these energies in meV per Cr, by the share of Cr–Cr pairs that are opposed: 2/3 at 2.60 Å, 1/3 at 4.50 Å and 2/3 at 5.19 Å, −174; this order (2/3 at 2.60 Å, 2/3 at 4.50 Å and none at 5.19 Å), −171; half at 5.19 Å (1.6 μB on only 1/4 of the Cr), −9.7; 1/3 at 2.60 Å, 2/3 at 4.50 Å and 2/3 at 5.19 Å (0.5 μB on Cr), −1.3; no moments, 0. With each relaxed and with the full k-points, this state lies 73 meV per Cr below the state without moments. The order that is lowest in the list has no final run to set against this one, so the pattern of the opposed spins is in doubt.", "Band gap (SCAN): none, so it is a metal. The density of states at the Fermi level, averaged over about 0.1 eV, is 0.80 per eV per atom."], "on_the_method": {"caveats": ["The order that is lowest in the list has no final run to set against this one, so the pattern of the opposed spins is in doubt."]}}, "run_times": {"this_calculation": ["VASP, SCAN single point, 22 runs: from 4.4 min (6 atoms, 7×7×7 k-mesh, light settings) to 5.8 h (12 atoms, 108 k-points, spin-polarised, light settings) on 4 vCPUs (AMD EPYC), summing to 19 h.", "VASP, SCAN single point, 2 runs (spin-polarised): 10 min (6 atoms, 8×8×8 k-mesh) and 26 min (12 atoms, 256 k-points, light settings) on 16 vCPUs.", "The learned potential PET-OMat, finite-difference Hessian to precondition DFT's relaxation, 6 runs: from 7 s to 9 s (both of those: 6 atoms) on 4 vCPUs, summing to 49 s.", "VASP, SCAN relaxation, 6 runs: from 4.6 min (6 atoms, 6×6×6 k-mesh, 3 steps) to 2.7 h (12 atoms, 108 k-points, spin-polarised, 6 steps) on 16 vCPUs, summing to 3.6 h.", "VASP, SCAN single point with band energies (6 atoms, 8×8×8 k-mesh, bands at 195 k-points, spin-polarised): 11 min on 16 vCPUs (Intel Xeon).", "Together these used 146 vCPU-hours."]}}